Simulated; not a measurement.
{"formula": "Cu2Al2Se3S", "space_group": "C2", "property": "lattice thermal conductivity", "of": {"temperature_K": 300}, "method": {"name": "the phonons' Boltzmann equation with three-phonon, four-phonon and isotope scattering, and wave-like tunnelling between branches, on forces from r²SCAN", "program": "The DFT code, phono3py 4.13 and FourPhonon 1.3, with our own scripts for the force constants", "known_error": "In our test of r²SCAN near 300 K on 44 crystals that are bonded in three dimensions, it lay typically 13% above single crystals' measured values and 50% above polycrystals', and one in ten was off by a factor of 2."}, "notes": ["Se and S are ordered here on sites with like surroundings, over which a real sample may mix them at random. The conductivity is the ordered model's. Scattering by disorder is left out, so the disordered alloy's may be several times lower, above all where it mixes unlike masses.", "The conductivity is a mean over directions, for the perfect lattice as it is at 0 K, whether or not that survives to this temperature.", "The force constants were fitted to the forces in 178 randomly displaced supercells, with Born charges found by perturbation theory with r²SCAN.", "The strongest bonds set the cubic forces' share, which says little of a loosely held atom.", "The carriers' medians are weighted by the heat that each mode carries, and that of the free path needn't be the product of the other two. These medians follow whichever modes still carry the heat, so more scattering can raise them.", "Branches are counted from the lowest at each wavevector.", "The phonons' mesh has 1,210 wavevectors, and a listed mode's share of the heat is that of all its equivalent wavevectors together. The modes nearest Γ also stand for the longer waves that the mesh misses, so their shares, and those of the lowest frequencies, depend on the mesh.", "Tunnelling between branches is in the conductivity, and is left out of the shares of the heat and of the medians.", "The grains' walls are taken to scatter every phonon. The values by axis within one grain have the bulk crystal's tunnelling.", "An element's sites are numbered in the order in which the structure lists them.", "Wavevectors q are in the reciprocal axes of the conventional cell.", "The remaining notes are on the crystal's structure and ground state.", "r²SCAN puts Cu's and Ag's filled d levels too high, so such a compound's gap is typically 0.6 to 1.1 eV too narrow, and can close."], "structure": {"cell": {"a": 12.183, "b": 5.52, "c": 5.516, "beta": 116.53}, "sites": [["Cu", "4c", 0.1179, 0, 0.8519], ["Al", "4c", 0.1227, 0.4793, 0.3787], ["Se", "2a", 0, 0.7332, 0], ["Se", "4c", 0.2502, 0.7341, 0.7502], ["S", "2b", 0, 0.2471, 0.5]], "relaxed_in": "r²SCAN", "starting_structure": "a calculated one from the Open Quantum Materials Database"}, "values": {"conductivity_W_per_m_K": 5.8, "conductivity_by_axis_W_per_m_K": {"a": 5.9, "b": 5.5, "c": 5.7}, "principal_conductivities_W_per_m_K": [5.5, 5.7, 6.1], "isotopically_pure_conductivity_W_per_m_K": 5.8, "conductivity_in_100_nm_grains_W_per_m_K": 2.4, "conductivity_by_axis_within_one_100_nm_grain_W_per_m_K": {"a": 2.5, "b": 2.5, "c": 2.3}, "frequency_below_which_heat_is_carried_in_100_nm_grains_cm-1": {"50%": 46, "90%": 113}, "percent_of_heat_by_the_lowest_three_branches_in_100_nm_grains": 81, "lattice_thermal_diffusivity_mm2_per_s": 3.2, "isochoric_heat_capacity_MJ_per_m3_K": 1.81, "heat_carriers": {"median_free_path_nm": 150, "median_speed_km_per_s": 2.6, "median_lifetime_ps": 58, "percent_of_heat_capacity_that_carries_half_the_heat": 0.39}, "frequency_below_which_heat_is_carried_cm-1": {"50%": 32, "90%": 59}, "percent_of_heat_by_frequency_cm-1": {"0 to 20": 22, "20 to 40": 39, "40 to 60": 30, "60 to 80": 3, "80 to 100": 2, "100 to 120": 1, "over 120": 4}, "percent_of_heat_by_branch": {"1": 42, "2": 33, "3": 18, "4": 1, "5": 1, "6": 1, "7 to 24": 5}, "modes_that_carry_the_most_heat": [{"branch": 1, "at": "q = (0, 0, 1/11)", "equivalent_wavevectors": 2, "frequency_cm-1": 15, "speed_km_per_s": 2.9, "lifetime_ps": 300, "percent_of_heat": 3.4}, {"branch": 1, "at": "q = (1/5, 0, −1/11)", "equivalent_wavevectors": 2, "frequency_cm-1": 14, "speed_km_per_s": 2.5, "lifetime_ps": 320, "percent_of_heat": 2.8}, {"branch": 3, "at": "q = (0, 0, 1/11)", "equivalent_wavevectors": 2, "frequency_cm-1": 31, "speed_km_per_s": 5.0, "lifetime_ps": 84, "percent_of_heat": 2.8}, {"branch": 3, "at": "q = (1/5, 0, 0)", "equivalent_wavevectors": 2, "frequency_cm-1": 29, "speed_km_per_s": 4.7, "lifetime_ps": 95, "percent_of_heat": 2.8}, {"branch": 3, "at": "q = (0, 1/11, 0)", "equivalent_wavevectors": 2, "frequency_cm-1": 26, "speed_km_per_s": 4.6, "lifetime_ps": 90, "percent_of_heat": 2.5}, {"branch": 2, "at": "q = (0, 1/11, 0)", "equivalent_wavevectors": 2, "frequency_cm-1": 17, "speed_km_per_s": 3.0, "lifetime_ps": 210, "percent_of_heat": 2.5}, {"branch": 2, "at": "q = (1/5, 1/11, −1/11)", "equivalent_wavevectors": 4, "frequency_cm-1": 22, "speed_km_per_s": 3.1, "lifetime_ps": 110, "percent_of_heat": 2.4}, {"branch": 2, "at": "q = (1/5, 0, 0)", "equivalent_wavevectors": 2, "frequency_cm-1": 19, "speed_km_per_s": 3.0, "lifetime_ps": 190, "percent_of_heat": 2.4}], "heat_capacity_weighted_anharmonic_linewidth_percent_of_frequency": 2.4, "cubic_forces_at_classical_thermal_displacements_percent_of_harmonic": 20, "four_phonon_percent_of_heat_carrying_phonons_scattering": 13, "tunnelling_percent_of_conductivity": 2}, "ground_state": {"method": "r²SCAN", "program": "dft", "energy_above_hull_meV_per_atom": 4, "magnetic_order": "none"}, "notes_on_the_results": {"notes": ["The direction of the lowest principal value lies along b.", "The conductivity would be 16% higher without four-phonon scattering, and 1% lower in the relaxation-time approximation.", "Our own correction for the longest sound waves, which phono3py's mesh samples poorly, gives 18% of the conductivity.", "Tunnelling isn't calculated again for the mean values without four-phonon scattering, with one isotope of each element and in grains, but is held at 0.10 W/(m K).", "By the fitted force constants, the lowest optical mode at Γ is 66 cm⁻¹, with 63% of its kinetic energy on Cu and 30% on Se (20% on Se2 and 10% on Se1); and the lowest mode of the waves that double the cell, at q = (1/2, 1/2, 1/2), is 56 cm⁻¹, with 57% of its kinetic energy on Cu and 41% on Se (25% on Se2 and 16% on Se1).", "A separate calculation of its harmonic spectrum, by frozen waves, found no imaginary mode at its own wavevectors."]}, "run_times": {"this_property": ["Drawing of randomly displaced supercells: 2 s on 4 vCPUs (AMD EPYC).", "r²SCAN single point, 76 runs: from 8 s (24 atoms, 32 k-points) to 27 s (40 atoms, 24 k-points) on 16 vCPUs (AMD EPYC), summing to 17 min.", "r²SCAN single point, 106 runs: from 15 s (24 atoms, 9 k-points) to 47 s (32 atoms, 12 k-points) on 4 vCPUs (AMD EPYC), summing to 50 min.", "r²SCAN DFPT permittivity and Born charges with their ground state (8 atoms, 96 k-points, further k-points of its own for the field's response): 49 s on 16 vCPUs (AMD EPYC).", "phono3py and FourPhonon, phonon Boltzmann transport with three-phonon scattering and randomly sampled four-phonon processes, after a fit of force constants to given forces (8 atoms, 1,210 three-phonon q-points): 3.9 min on 16 vCPUs (AMD EPYC).", "Together these used 9.2 vCPU-hours."]}}